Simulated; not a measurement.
{"formula": "Zr3Mn2Ga6", "space_group": "Pmmn", "property": "pair of antisites", "of": {"defect": "Ga and Mn on each other's sites", "charge": 0}, "method": {"name": "r²SCAN supercell, relaxed in a fixed cell", "program": "dft", "known_error": "It wasn't checked against measurement; in our tests larger cells changed it by up to 0.52 eV, and may change it by more where the two atoms aren't neighbours or leave their sites."}, "notes": ["Two nearby atoms of unlike elements, from among Ga, Mn and Zr, were exchanged in an antiferromagnetic supercell of 88 atoms that repeats every 11.7 Å, and all atoms were relaxed in the fixed cell.", "An element's sites are numbered in the order in which the structure lists them.", "The remaining notes are on the crystal's structure and ground state.", "r²SCAN can give a metal moments that are too large, or that the real one lacks, and can choose the wrong order."], "caution": "The crystal's structure or ground state is in some doubt; see the notes after the results.", "structure": {"origin_choice": 2, "cell": {"a": 5.476, "b": 8.778, "c": 7.775}, "sites": [["Zr", "2a", 0.25, 0.25, 0.2319], ["Zr", "4e", 0.25, 0.5299, 0.6432], ["Mn", "4c", 0, 0, 0], ["Ga", "2a", 0.25, 0.25, 0.8698], ["Ga", "2b", 0.25, 0.75, 0.9215], ["Ga", "4e", 0.25, 0.5617, 0.2691], ["Ga", "4f", 0.0083, 0.25, 0.5498]], "relaxed_in": "r²SCAN", "starting_structure": "a calculated one from the Materials Project"}, "values": {"energy_to_exchange_two_nearby_atoms_eV": 0.58}, "ground_state": {"method": "r²SCAN", "program": "dft", "energy_above_hull_meV_per_atom": 0, "magnetic_order": "antiferromagnetic"}, "notes_on_the_results": {"notes": ["The cheapest pair is Ga1–Mn (2.77 Å), whose exchange takes 0.58 eV.", "The mean distance to the atoms that were nearest to each site goes from 2.84 to 2.83 Å with Mn on Ga1's site (3 Zr, 3 Ga and 3 Mn, which end at 2.72 to 3.01 Å) and from 2.68 to 2.74 Å with Ga on Mn's site (3 Mn and 5 Ga, which end at 2.62 to 3.00 Å).", "The exchanged atoms' moments: Mn −3.8 μB, against −3.5 on its own site. Each is counted in a sphere whose size follows the atom's shortest bond, so part of a change can come from that. It has a net moment of 0.11 μB.", "A learned potential (PET-OMat) gave DFT its first guesses, and found no other low minimum by pushing the atoms around this pair, leaving aside any in which it goes back. Also relaxed: Ga1–Mn (2.79 Å), 0.25 eV higher; Ga3–Mn (2.56 Å), 0.27 eV higher; another Ga3–Mn (2.56 Å), 0.38 eV higher; Ga4–Mn (4.12 Å), 0.62 eV higher; Ga4–Mn (4.14 Å), 0.65 eV higher; Ga2–Mn (2.66 Å), 0.67 eV higher; another Ga2–Mn (2.66 Å), 0.68 eV higher; Mn–Zr1 (3.16 Å), 1.14 eV higher; Mn–Zr1 (3.15 Å), 1.30 eV higher. That comparison is only on the relaxation's coarser k-points. Further pairs were relaxed only with that potential, which puts Mn–Zr2 (3.13 Å), Mn–Zr2 (3.08 Å), Ga1–Zr1 (2.85 Å) and 35 more higher, though it can misrank them.", "The remaining notes are on the crystal's structure and ground state.", "A non-collinear magnetic order, of which none was calculated, is likely to be lower.", "In its magnetic order, a distortion shifts atoms by up to 0.04 Å, which is averaged out in the structure that is given."]}, "run_times": {"this_property": ["The learned potential PET-OMat, relaxations of a supercell with an antisite pair (88 atoms, 48 defect positions): 56 s on 16 vCPUs (AMD EPYC).", "r²SCAN relaxation in a fixed cell, 13 runs (88 atoms, 16 k-points, spin-polarised): from 3.6 min (5 steps) to 8.6 min (6 steps) on 16 vCPUs, summing to 84 min.", "r²SCAN single point, 16 runs (spin-polarised): from 24 s (44 atoms, 32 k-points) to 5.5 min (88 atoms, 16 k-points) on 16 vCPUs, summing to 65 min.", "r²SCAN single point (88 atoms, 96 k-points, spin-polarised): 13 min on 32 vCPUs (Intel Xeon).", "Together these used 47 vCPU-hours.", "Its runs, timed or not, include those on the perfect crystal."]}}